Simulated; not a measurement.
{"formula": "YTi2O5", "space_group": "Pmmn", "property": "shifts of the vibrations at Γ with pressure", "method": {"name": "harmonic modes at Γ, from force constants by displacements in r²SCAN+U, in cells with 2% less and more volume, with the shape and atoms relaxed, in the same magnetic order", "program": "The DFT code, with our own scripts for the modes and their slopes", "known_error": "In our only test on a metal, Sb, the slope was nearly twice the measured one, while in 14 insulators without moments, half of 62 measured slopes, all under 10 cm⁻¹ per GPa, were met within 0.4."}, "notes": ["A Grüneisen parameter is −d ln ν/d ln V, and a slope is that times the frequency over the bulk modulus, both at zero pressure and 0 K.", "A line whose frequency is imaginary or zero is given no shift.", "In our tests, two codes' Grüneisen parameters differed by up to 0.15 for lines above 170 cm⁻¹, and mostly by up to 0.4 for those from 90 to 150, and none under 90 was compared. For a line near 90 cm⁻¹ that pressure softens fast, they were −5.9 and −4.4.", "A negative frequency is an imaginary one.", "The k-points can move a metal's low modes far: in our tests a denser mesh raised one by half in one metal, and made a large imaginary one real in another.", "Wavevectors q are in the reciprocal axes of the conventional cell.", "The remaining notes are on the crystal's structure and ground state.", "r²SCAN+U can choose the wrong magnetic order, or give one to a crystal that really has none.", "A U can give moments to a compound with one d electron that really has none, as it does the metal SrVO₃, and VO₂, whose ions really pair."], "caution": "Some of these results are doubtful; see the notes after them.", "structure": {"origin_choice": 2, "cell": {"a": 3.516, "b": 11.726, "c": 4.937}, "sites": [["Y", "2a", 0.25, 0.25, 0.1562], ["Ti", "4e", 0.25, 0.5944, 0.3861], ["O", "2b", 0.25, 0.75, 0.5377], ["O", "4e", 0.25, 0.0794, 0.4361], ["O", "4e", 0.25, 0.6353, 0.0393]], "relaxed_in": "r²SCAN+U (U = 1.4 eV on Ti)", "starting_structure": "a calculated one from the Alexandria database"}, "values": {"highest_mode_slope_cm-1_per_GPa": null, "highest_mode_gruneisen_parameter": null, "least_gruneisen_parameter_of_modes_from_50_cm-1": null, "modes": [{"frequency_cm-1": -781, "symmetry": "B2u", "allowed_in": "infrared", "gruneisen_parameter": null, "slope_cm-1_per_GPa": null, "kinetic_energy_and_motion": "O 91%; stretches Ti–O"}, {"frequency_cm-1": -108, "symmetry": "B3g", "allowed_in": "Raman", "gruneisen_parameter": null, "slope_cm-1_per_GPa": null, "kinetic_energy_and_motion": "O 54%, Ti 24%, Y 22%"}, {"frequency_cm-1": -69, "symmetry": "B1u", "allowed_in": "infrared", "gruneisen_parameter": null, "slope_cm-1_per_GPa": null, "kinetic_energy_and_motion": "O 94%; stretches Ti–O"}, {"frequency_cm-1": 65, "symmetry": "Ag", "allowed_in": "Raman", "gruneisen_parameter": null, "slope_cm-1_per_GPa": null, "kinetic_energy_and_motion": "Y 42%, Ti 29%, O 28%"}, {"frequency_cm-1": 90, "symmetry": "B2g", "allowed_in": "Raman", "gruneisen_parameter": null, "slope_cm-1_per_GPa": null, "kinetic_energy_and_motion": "Y 50%, Ti 26%, O 24%"}, {"frequency_cm-1": 126, "symmetry": "B1g", "allowed_in": "Raman", "gruneisen_parameter": null, "slope_cm-1_per_GPa": null, "kinetic_energy_and_motion": "Ti 62%, O 38%"}, {"frequency_cm-1": 126, "symmetry": "Au", "allowed_in": "neither Raman nor infrared", "gruneisen_parameter": null, "slope_cm-1_per_GPa": null, "kinetic_energy_and_motion": "Ti 53%, O 47%"}, {"frequency_cm-1": 135, "symmetry": "B3g", "allowed_in": "Raman", "gruneisen_parameter": null, "slope_cm-1_per_GPa": null, "kinetic_energy_and_motion": "O 51%, Y 41%"}, {"frequency_cm-1": 156, "symmetry": "B2u", "allowed_in": "infrared", "gruneisen_parameter": null, "slope_cm-1_per_GPa": null, "kinetic_energy_and_motion": "Ti 52%, O 48%"}, {"frequency_cm-1": 174, "symmetry": "B3u", "allowed_in": "infrared", "gruneisen_parameter": null, "slope_cm-1_per_GPa": null, "kinetic_energy_and_motion": "Y 64%, Ti 26%"}, {"frequency_cm-1": 176, "symmetry": "B2g", "allowed_in": "Raman", "gruneisen_parameter": null, "slope_cm-1_per_GPa": null, "kinetic_energy_and_motion": "Y 47%, Ti 38%"}, {"frequency_cm-1": 200, "symmetry": "B3g", "allowed_in": "Raman", "gruneisen_parameter": null, "slope_cm-1_per_GPa": null, "kinetic_energy_and_motion": "Ti 54%, Y 26%, O 20%"}, {"frequency_cm-1": 203, "symmetry": "B2u", "allowed_in": "infrared", "gruneisen_parameter": null, "slope_cm-1_per_GPa": null, "kinetic_energy_and_motion": "Y 43%, O 30%, Ti 28%"}, {"frequency_cm-1": 219, "symmetry": "B1u", "allowed_in": "infrared", "gruneisen_parameter": null, "slope_cm-1_per_GPa": null, "kinetic_energy_and_motion": "Y 56%, Ti 28%, O 16%"}, {"frequency_cm-1": 229, "symmetry": "Ag", "allowed_in": "Raman", "gruneisen_parameter": null, "slope_cm-1_per_GPa": null, "kinetic_energy_and_motion": "Y 50%, O 33%, Ti 17%"}, {"frequency_cm-1": 234, "symmetry": "B3u", "allowed_in": "infrared", "gruneisen_parameter": null, "slope_cm-1_per_GPa": null, "kinetic_energy_and_motion": "O 94%"}, {"frequency_cm-1": 237, "symmetry": "Au", "allowed_in": "neither Raman nor infrared", "gruneisen_parameter": null, "slope_cm-1_per_GPa": null, "kinetic_energy_and_motion": "O 77%, Ti 23%"}, {"frequency_cm-1": 246, "symmetry": "B1g", "allowed_in": "Raman", "gruneisen_parameter": null, "slope_cm-1_per_GPa": null, "kinetic_energy_and_motion": "O 73%, Ti 27%"}, {"frequency_cm-1": 252, "symmetry": "B3g", "allowed_in": "Raman", "gruneisen_parameter": null, "slope_cm-1_per_GPa": null, "kinetic_energy_and_motion": "Ti 55%, O 39%"}, {"frequency_cm-1": 254, "symmetry": "B1u", "allowed_in": "infrared", "gruneisen_parameter": null, "slope_cm-1_per_GPa": null, "kinetic_energy_and_motion": "Ti 58%, O 32%"}, {"frequency_cm-1": 257, "symmetry": "B2g", "allowed_in": "Raman", "gruneisen_parameter": null, "slope_cm-1_per_GPa": null, "kinetic_energy_and_motion": "O 80%, Ti 20%"}, {"frequency_cm-1": 274, "symmetry": "B2u", "allowed_in": "infrared", "gruneisen_parameter": null, "slope_cm-1_per_GPa": null, "kinetic_energy_and_motion": "O 79%, Y 21%"}, {"frequency_cm-1": 281, "symmetry": "Ag", "allowed_in": "Raman", "gruneisen_parameter": null, "slope_cm-1_per_GPa": null, "kinetic_energy_and_motion": "Ti 75%, O 19%"}, {"frequency_cm-1": 356, "symmetry": "B1u", "allowed_in": "infrared", "gruneisen_parameter": null, "slope_cm-1_per_GPa": null, "kinetic_energy_and_motion": "O 99%"}, {"frequency_cm-1": 359, "symmetry": "Ag", "allowed_in": "Raman", "gruneisen_parameter": null, "slope_cm-1_per_GPa": null, "kinetic_energy_and_motion": "O 92%"}, {"frequency_cm-1": 366, "symmetry": "B2g", "allowed_in": "Raman", "gruneisen_parameter": null, "slope_cm-1_per_GPa": null, "kinetic_energy_and_motion": "O 93%"}, {"frequency_cm-1": 374, "symmetry": "B3g", "allowed_in": "Raman", "gruneisen_parameter": null, "slope_cm-1_per_GPa": null, "kinetic_energy_and_motion": "O 86%"}, {"frequency_cm-1": 395, "symmetry": "B3u", "allowed_in": "infrared", "gruneisen_parameter": null, "slope_cm-1_per_GPa": null, "kinetic_energy_and_motion": "O 91%"}, {"frequency_cm-1": 402, "symmetry": "Ag", "allowed_in": "Raman", "gruneisen_parameter": null, "slope_cm-1_per_GPa": null, "kinetic_energy_and_motion": "O 80%, Ti 20%"}, {"frequency_cm-1": 407, "symmetry": "B1u", "allowed_in": "infrared", "gruneisen_parameter": null, "slope_cm-1_per_GPa": null, "kinetic_energy_and_motion": "O 92%"}, {"frequency_cm-1": 442, "symmetry": "B3g", "allowed_in": "Raman", "gruneisen_parameter": null, "slope_cm-1_per_GPa": null, "kinetic_energy_and_motion": "O 88%; stretches Ti–O"}, {"frequency_cm-1": 457, "symmetry": "B2u", "allowed_in": "infrared", "gruneisen_parameter": null, "slope_cm-1_per_GPa": null, "kinetic_energy_and_motion": "O 66%, Ti 34%; stretches Ti–O"}, {"frequency_cm-1": 464, "symmetry": "Ag", "allowed_in": "Raman", "gruneisen_parameter": null, "slope_cm-1_per_GPa": null, "kinetic_energy_and_motion": "O 84%, Ti 16%"}, {"frequency_cm-1": 503, "symmetry": "B2u", "allowed_in": "infrared", "gruneisen_parameter": null, "slope_cm-1_per_GPa": null, "kinetic_energy_and_motion": "O 83%, Ti 16%; stretches Ti–O"}, {"frequency_cm-1": 508, "symmetry": "Ag", "allowed_in": "Raman", "gruneisen_parameter": null, "slope_cm-1_per_GPa": null, "kinetic_energy_and_motion": "O 86%; stretches Ti–O"}, {"frequency_cm-1": 525, "symmetry": "B1u", "allowed_in": "infrared", "gruneisen_parameter": null, "slope_cm-1_per_GPa": null, "kinetic_energy_and_motion": "O 57%, Ti 43%; stretches Ti–O"}, {"frequency_cm-1": 567, "symmetry": "B3g", "allowed_in": "Raman", "gruneisen_parameter": null, "slope_cm-1_per_GPa": null, "kinetic_energy_and_motion": "O 91%; stretches Ti–O"}, {"frequency_cm-1": 581, "symmetry": "Au", "allowed_in": "neither Raman nor infrared", "gruneisen_parameter": null, "slope_cm-1_per_GPa": null, "kinetic_energy_and_motion": "O 76%, Ti 24%; stretches Ti–O"}, {"frequency_cm-1": 595, "symmetry": "B3u", "allowed_in": "infrared", "gruneisen_parameter": null, "slope_cm-1_per_GPa": null, "kinetic_energy_and_motion": "O 75%, Ti 25%; stretches Ti–O"}, {"frequency_cm-1": 600, "symmetry": "B1g", "allowed_in": "Raman", "gruneisen_parameter": null, "slope_cm-1_per_GPa": null, "kinetic_energy_and_motion": "O 89%; stretches Ti–O"}, {"frequency_cm-1": 607, "symmetry": "B2g", "allowed_in": "Raman", "gruneisen_parameter": null, "slope_cm-1_per_GPa": null, "kinetic_energy_and_motion": "O 89%; stretches Ti–O"}, {"frequency_cm-1": 698, "symmetry": "B2u", "allowed_in": "infrared", "gruneisen_parameter": null, "slope_cm-1_per_GPa": null, "kinetic_energy_and_motion": "O 73%, Ti 27%; stretches Ti–O"}, {"frequency_cm-1": 705, "symmetry": "B3g", "allowed_in": "Raman", "gruneisen_parameter": null, "slope_cm-1_per_GPa": null, "kinetic_energy_and_motion": "O 71%, Ti 29%; stretches Ti–O"}, {"frequency_cm-1": 787, "symmetry": "B1u", "allowed_in": "infrared", "gruneisen_parameter": null, "slope_cm-1_per_GPa": null, "kinetic_energy_and_motion": "O 80%, Ti 19%; stretches Ti–O"}, {"frequency_cm-1": 792, "symmetry": "Ag", "allowed_in": "Raman", "gruneisen_parameter": null, "slope_cm-1_per_GPa": null, "kinetic_energy_and_motion": "O 79%, Ti 21%; stretches Ti–O"}], "bulk_modulus_GPa": 103, "percent_change_of_axes_for_1_percent_of_volume": {"a": 0.06, "b": 0.37, "c": 0.58}}, "ground_state": {"method": "r²SCAN+U", "program": "dft", "energy_above_hull_meV_per_atom": 87, "magnetic_order": "ferromagnetic", "kind_of_order_is_decided_in_this_method": false}, "notes_on_the_results": {"notes": ["In frozen waves, with the same functional and other k-points, the mode nearest to the one at 781i cm⁻¹ lies at 708i, so that frequency is doubtful.", "In frozen waves, with the same functional and other k-points, the mode nearest to the one at 108i cm⁻¹ lies at 81i, so that frequency is doubtful.", "In frozen waves, with the same functional and other k-points, the mode nearest to the one at 69i cm⁻¹ lies at 81i, so that frequency is doubtful.", "The line at 252 cm⁻¹ moves too unevenly on the two sides to have a single slope. Squeezing and stretching give Grüneisen parameters of 1.05 and 1.82. Any other figure for such a line is the mean of the two sides', and counts as no value.", "If it's really a metal, free electrons largely hide the infrared lines.", "An imaginary frequency means that in r²SCAN+U the crystal would distort along that vibration. Moving the atoms along the vibration at 781i cm⁻¹ would lower the space group to Pmn2_1.", "No shift counts as a value, since the structure is unstable as calculated.", "Its harmonic spectrum, by frozen waves, has a mode of 762i cm⁻¹ at q = (1/4, 1/4, 1/4), so the crystal may distort at 0 K, and all of this is for the undistorted structure. With a Hubbard U, so large an imaginary mode probably means that the electrons' calculated state is itself unstable, or nearly so, to an order of charges or orbitals that its cell or symmetry leaves out. It then doesn't show that the real crystal distorts. The numbers here are for that same state, and may be far off. r²SCAN can invent an imaginary mode in a magnetic metal: in our test it gave a stable ferromagnet (hcp Co) a large one, in two programs.", "The remaining notes are on the crystal's structure and ground state.", "The magnetic order is undecided, since the lowest states are too close to rank with confidence.", "The crystal comes out as a metal with its U, which suits insulators: a U favours moments, and an order of charges or orbitals that would open a gap can be missed."]}, "run_times": {"this_property": ["r²SCAN+U relaxation in a fixed cell, 8 runs (16 atoms, 420 k-points, spin-polarised): from 23 s (2 steps) to 91 s (5 steps) on 16 vCPUs (AMD EPYC), summing to 6.8 min.", "r²SCAN+U finite-difference Γ-point phonons with their ground state, 3 runs (16 atoms, 420 k-points, spin-polarised): 19 to 33 min each on 16 vCPUs, summing to 85 min.", "Together these used 24 vCPU-hours."]}}